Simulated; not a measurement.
{"formula": "ZrTaMoIr", "space_group": "F-43m", "property": "orbital make-up of the electronic states", "method": {"name": "r²SCAN, with Löwdin's projections of the states", "program": "our DFT code", "known_error": "In our tests on 61 crystals, our DFT code and VASP agreed within 0.05 eV on a centre and 1 point on a share nine times in ten, but another choice of orbitals often changes a share by 10 to 60% of itself, and typically moves a centre by 0.1 eV, or by 0.3 for an early metal's d and 0.7 for a metal's p."}, "notes": ["Our DFT code projects the states on free atoms' orbitals, made orthogonal by Löwdin's method, and our own script averages over energy, so counts and shares are approximate.", "A shell's centre is the mean energy of the middle 80% of its filled states, over all its element's atoms, and its marks are the means around their 10% and 90% points. Its count includes its share of the bonds, so a formally empty shell has one too.", "Energies are from the Fermi level, and states are counted down to −12 eV, or −17 for Zr 4d, Ta 5d and Mo 4d. A shell may have gaps between its marks, so its centre is a mean and needn't be a level. Weight in a distant band can pull a mark far out, and the centre too.", "Densities of states are of both spins, and are converged to about 5%, except beside narrow peaks and in dips. Those at the Fermi level are averaged over about 0.1 eV, so beside a steep edge they take in its tail.", "The rest of the states lies in shells that aren't named, such as most elements' outer s, or in no orbital, as between the atoms. Most metals' empty p shells aren't projected on, so their neighbours' counts and shares take in part of that weight.", "These states are calculated without spin–orbit coupling, which would split Ir 5d and Ta 5d."], "structure": {"cell": {"a": 6.479}, "sites": [["Zr", "4a", 0, 0, 0], ["Ta", "4b", 0.5, 0.5, 0.5], ["Mo", "4c", 0.25, 0.25, 0.25], ["Ir", "4d", 0.75, 0.75, 0.75]], "relaxed_in": "r²SCAN", "starting_structure": "a calculated one from the Alexandria database"}, "values": {"filled_shells": {"Zr 4d": {"electrons_per_atom": 3.0, "centre_eV": -3.1, "lower_mark_eV": -5.4, "upper_mark_eV": -1.2}, "Ta 5d": {"electrons_per_atom": 3.8, "centre_eV": -3.03, "lower_mark_eV": -5.1, "upper_mark_eV": -1.2}, "Mo 4d": {"electrons_per_atom": 5.5, "centre_eV": -2.23, "lower_mark_eV": -4.8, "upper_mark_eV": -1.0}, "Ir 5d": {"electrons_per_atom": 7.8, "centre_eV": -4.0, "lower_mark_eV": -5.1, "upper_mark_eV": -1.9}}, "states_at_the_fermi_level_per_eV_per_atom": 0.26, "mean_states_per_eV_per_atom_in_ranges_from_the_fermi_level": {"−1.5 to 0 eV": 0.6, "−0.3 to 0 eV": 0.14, "0 to 0.3 eV": 0.48, "0 to 1.5 eV": 0.88}, "shares_at_the_fermi_level_percent": {"Mo 4d": 24, "Ta 5d": 21, "Zr 4d": 19, "Ir 5d": 14, "the rest": 23}, "states_at_the_fermi_level_per_eV_per_atom_of_its_element": {"Zr 4d": 0.19, "Ta 5d": 0.21, "Mo 4d": 0.24, "Ir 5d": 0.14}}, "ground_state": {"method": "r²SCAN", "program": "our DFT code", "energy_above_hull_meV_per_atom": 45, "magnetic_order": "none"}, "notes_on_the_results": {"notes": ["Within 1.5 eV of the Fermi level the density of states, per eV and atom and averaged over about 0.1 eV, is highest (1.28) at +1.35 eV. Within 1.5 eV of the Fermi level it is lowest (0.12) at −0.20 eV."]}, "run_times": {"this_property": ["Our DFT code, r²SCAN single point with density of states (4 atoms, 10×10×10 k-mesh, 18×18×18 k-mesh for the density of states): 24 s on 4 vCPUs (AMD EPYC)."]}}